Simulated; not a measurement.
{"material": "amorphous Si₀.₆Er₀.₄O₁.₈ on monolayer MoS₂", "family": "amorphous insulators on monolayer channels", "design": {"channel": "MoS2", "host": "Si", "guest": "Er", "share": 0.4, "nitrogen": 0}, "what": "one cell of amorphous Si₀.₆Er₀.₄O₁.₈", "formula": "Er16O72Si24", "method": "Quenched from the melt with the learned potential PET-MAD, which also gave the vibrations, and relaxed with its cell in r²SCAN (our DFT code). The gap with vibrations is from one snapshot, so its difference from the gap at rest is noisy. A gap is at Γ. It passes over one filled level for every 20 anions, and up to as many empty ones that are spread over fewer than ten atoms. The optical permittivity is from r²SCAN in VASP.", "check_against_measurements": {"summary": "This method failed its check, against 20 barriers for holes by photoemission on MoS₂ and WS₂ of one or more layers. A change of insulator was 1.31 eV off (root mean square), where 0.5 was allowed and predicting no change gives 1.28. The values were 1.0 eV off, and the worst, one each of TiO₂ and ZnO, 2.5 eV. Three changes of channel on silica were 0.95 eV off, against 0.57. Six conduction edges by internal photoemission were from 0.4 eV too low to 1.4 eV too high. These figures are from before hydrogen was tethered to the anions in the melt. The channel's gap, which the barrier for electrons subtracts, is unchecked, as are the density, the permittivity and the bonds.", "properties": {}}, "known_limit": "Where our DFT code holds a lanthanide's 4f shell in the core, it uses pslibrary's PAW files with an added f projector. That projector was set by agreement with VASP, so a repeat in VASP isn't wholly independent.", "caveats": ["The learned potential treated Er as Y. DFT has Er with its 4f shell in the core, so the edges leave out any 4f levels.", "By our own rule, a cell is partly crystallised if its cations' strongest Bragg peak is over half a perfect crystal's. Glassy ones have 0.15 to 0.4 of it, and some lie between.", "The hybrid's gaps of these glasses can miss those of real films by about 2 eV either way. Silica's is 9.9 eV against a measured 8.9 (Afanas'ev and Stesmans, 2000)."], "quench_ps": 14.1, "partly_crystallised": false, "density_g_cm3": 4.668, "optical_permittivity_zz": 2.701, "gap_ev": {"r2scan": 4.761, "hse06": 5.84, "dielectric_dependent_pbe0": 7.764, "dielectric_dependent_pbe0_with_vibrations": 7.371}, "cations": {"Er": {"anions_around": 6.625, "median_bond_angstrom": 2.3}, "Si": {"anions_around": 4.0, "median_bond_angstrom": 1.629}}, "largest_force_left_ev_angstrom": 0.032, "structure_from_learned_potential": {"lattice_angstrom": [[11.871, 0.0, 0.0], [0.0, 11.871, 0.0], [0.0, 0.0, 11.871]], "sites_fractional": [["Si", 0.0738, 0.1673, 0.7056], ["Er", 0.5109, 0.7504, 0.5266], ["O", 0.6468, 0.6225, 0.4632], ["Si", 0.727, 0.6948, 0.7173], ["O", 0.6184, 0.2279, 0.7214], ["O", 0.582, 0.7223, 0.0599], ["Si", 0.2796, 0.2782, 0.6629], ["Si", 0.8825, 0.198, 0.5379], ["Si", 0.553, 0.2116, 0.0634], ["O", 0.7555, 0.5664, 0.6766], ["Si", 0.4347, 0.4472, 0.1306], ["O", 0.1112, 0.0463, 0.6558], ["O", 0.7934, 0.7963, 0.0815], ["O", 0.362, 0.162, 0.2401], ["O", 0.1409, 0.231, 0.0283], ["O", 0.641, 0.1674, 0.1602], ["O", 0.8214, 0.03, 0.2446], ["O", 0.0016, 0.241, 0.6086], ["O", 0.5218, 0.0048, 0.3754], ["Si", 0.4476, 0.0214, 0.4908], ["O", 0.3751, 0.4249, 0.4272], ["O", 0.7817, 0.0407, 0.0372], ["O", 0.1646, 0.7812, 0.4092], ["Si", 0.0783, 0.7609, 0.3033], ["O", 0.7422, 0.8288, 0.4314], ["Si", 0.4153, 0.4476, 0.5586], ["O", 0.024, 0.3694, 0.8742], ["O", 0.4153, 0.9452, 0.1918], ["O", 0.7971, 0.3079, 0.8464], ["O", 0.922, 0.1689, 0.4102], ["O", 0.0341, 0.7891, 0.017], ["Si", 0.7469, 0.9874, 0.9136], ["Si", 0.3643, 0.4972, 0.3111], ["Er", 0.0923, 0.4033, 0.5123], ["O", 0.2984, 0.6111, 0.3448], ["O", 0.6265, 0.8907, 0.2039], ["Si", 0.5123, 0.9032, 0.2813], ["Si", 0.7678, 0.1168, 0.1537], ["O", 0.2539, 0.6956, 0.0126], ["Er", 0.5607, 0.7674, 0.8892], ["Er", 0.9934, 0.6887, 0.6242], ["Si", 0.9504, 0.5153, 0.0824], ["O", 0.8357, 0.7785, 0.6909], ["O", 0.3114, 0.4271, 0.2001], ["O", 0.9814, 0.6302, 0.7929], ["O", 0.8465, 0.6332, 0.4078], ["Er", 0.869, 0.9594, 0.4186], ["O", 0.4555, 0.119, 0.0488], ["O", 0.2289, 0.2546, 0.5408], ["Si", 0.5144, 0.232, 0.6364], ["Er", 0.1536, 0.4048, 0.9847], ["O", 0.4839, 0.5144, 0.242], ["O", 0.8537, 0.2204, 0.1331], ["O", 0.9943, 0.8806, 0.5483], ["Er", 0.9252, 0.9192, 0.1179], ["Er", 0.2416, 0.1859, 0.3646], ["O", 0.2456, 0.5258, 0.8683], ["Er", 0.1916, 0.9048, 0.5669], ["Si", 0.2426, 0.6725, 0.4527], ["O", 0.996, 0.3892, 0.104], ["Er", 0.9456, 0.2224, 0.9583], ["O", 0.6164, 0.2249, 0.944], ["O", 0.8593, 0.914, 0.8824], ["O", 0.1541, 0.7559, 0.1921], ["O", 0.1278, 0.334, 0.3552], ["O", 0.3072, 0.4164, 0.6475], ["O", 0.4355, 0.5751, 0.591], ["O", 0.9249, 0.4367, 0.3734], ["O", 0.8752, 0.5405, 0.9751], ["O", 0.0448, 0.6297, 0.3311], ["Si", 0.1303, 0.7086, 0.0669], ["Er", 0.9796, 0.2757, 0.2664], ["O", 0.0245, 0.0557, 0.0462], ["O", 0.3982, 0.6763, 0.8473], ["O", 0.6277, 0.9311, 0.907], ["O", 0.1783, 0.248, 0.7495], ["O", 0.8456, 0.0725, 0.5827], ["Si", 0.1363, 0.1138, 0.0993], ["O", 0.7188, 0.6816, 0.8548], ["Er", 0.8849, 0.7254, 0.9158], ["Er", 0.8955, 0.4679, 0.7912], ["O", 0.3102, 0.0358, 0.4662], ["Er", 0.9246, 0.9652, 0.7069], ["O", 0.2503, 0.0408, 0.0863], ["Er", 0.7792, 0.4785, 0.5202], ["O", 0.5024, 0.3364, 0.0953], ["O", 0.5055, 0.14, 0.5389], ["O", 0.1722, 0.5823, 0.53], ["O", 0.9535, 0.4958, 0.6003], ["Si", 0.6957, 0.2193, 0.833], ["O", 0.3954, 0.2236, 0.7066], ["O", 0.4881, 0.79, 0.3495], ["Si", 0.3726, 0.0661, 0.1459], ["O", 0.1102, 0.1378, 0.2333], ["O", 0.9806, 0.8536, 0.2929], ["O", 0.7957, 0.2997, 0.5488], ["O", 0.6061, 0.7482, 0.6895], ["Si", 0.9271, 0.5622, 0.3223], ["O", 0.0785, 0.5777, 0.0662], ["O", 0.1546, 0.765, 0.6837], ["Er", 0.2785, 0.6289, 0.6991], ["O", 0.4038, 0.5231, 0.0216], ["O", 0.7563, 0.0948, 0.8273], ["Si", 0.7233, 0.7033, 0.3847], ["O", 0.8891, 0.5656, 0.1929], ["O", 0.517, 0.3596, 0.5811], ["O", 0.7016, 0.6901, 0.2521], ["Si", 0.329, 0.6063, 0.9411], ["O", 0.3196, 0.7436, 0.5385], ["O", 0.4586, 0.9209, 0.5793], ["Si", 0.6721, 0.7731, 0.1455], ["O", 0.9871, 0.1294, 0.8018]]}, "structure_after_r2scan": {"lattice_angstrom": [[11.901, -0.11, 0.04], [-0.11, 11.315, 0.162], [0.04, 0.162, 11.897]], "sites_fractional": [["Si", 0.0794, 0.175, 0.7051], ["Er", 0.5201, 0.7642, 0.5318], ["O", 0.6372, 0.6128, 0.4665], ["Si", 0.7382, 0.7087, 0.7095], ["O", 0.6077, 0.1964, 0.7264], ["O", 0.593, 0.7122, 0.0482], ["Si", 0.2842, 0.2966, 0.6454], ["Si", 0.8811, 0.1916, 0.5448], ["Si", 0.5377, 0.1957, 0.0622], ["O", 0.75, 0.5708, 0.676], ["Si", 0.4177, 0.4307, 0.1419], ["O", 0.125, 0.0527, 0.6561], ["O", 0.7997, 0.7958, 0.0891], ["O", 0.3531, 0.1468, 0.2283], ["O", 0.188, 0.2343, 0.0272], ["O", 0.6258, 0.146, 0.1567], ["O", 0.8219, 0.0306, 0.2501], ["O", 0.0028, 0.2429, 0.6047], ["O", 0.5127, 0.9988, 0.3671], ["Si", 0.4392, 0.0362, 0.4766], ["O", 0.429, 0.465, 0.4461], ["O", 0.786, 0.0306, 0.0437], ["O", 0.1706, 0.7822, 0.4116], ["Si", 0.0788, 0.7571, 0.3124], ["O", 0.7302, 0.8288, 0.4264], ["Si", 0.4542, 0.472, 0.5805], ["O", 0.0077, 0.3605, 0.8624], ["O", 0.403, 0.9188, 0.1929], ["O", 0.772, 0.331, 0.8391], ["O", 0.9162, 0.1596, 0.4168], ["O", 0.0341, 0.7988, 0.0262], ["Si", 0.7537, 0.9865, 0.916], ["Si", 0.3855, 0.5069, 0.3246], ["Er", 0.0741, 0.4088, 0.5008], ["O", 0.289, 0.6015, 0.3452], ["O", 0.6194, 0.8861, 0.196], ["Si", 0.5073, 0.8902, 0.2775], ["Si", 0.7573, 0.1112, 0.1557], ["O", 0.251, 0.7067, 0.0117], ["Er", 0.5695, 0.7642, 0.8807], ["Er", 0.0113, 0.6918, 0.6254], ["Si", 0.9545, 0.5014, 0.0801], ["O", 0.8476, 0.7877, 0.6667], ["O", 0.3308, 0.3928, 0.2519], ["O", 0.9781, 0.6463, 0.7957], ["O", 0.8336, 0.6286, 0.4012], ["Er", 0.873, 0.9523, 0.4284], ["O", 0.4423, 0.0962, 0.0411], ["O", 0.2306, 0.2946, 0.5227], ["Si", 0.5196, 0.2286, 0.6303], ["Er", 0.1457, 0.3967, 0.9604], ["O", 0.4766, 0.5311, 0.2223], ["O", 0.832, 0.2292, 0.1303], ["O", 0.0121, 0.8827, 0.543], ["Er", 0.9299, 0.9254, 0.1276], ["Er", 0.244, 0.2199, 0.343], ["O", 0.2348, 0.5363, 0.8607], ["Er", 0.2088, 0.917, 0.5624], ["Si", 0.2444, 0.6664, 0.4556], ["O", 0.0001, 0.3686, 0.091], ["Er", 0.9169, 0.2194, 0.9481], ["O", 0.6013, 0.2243, 0.9443], ["O", 0.8625, 0.9132, 0.8768], ["O", 0.1502, 0.7435, 0.1995], ["O", 0.1066, 0.3452, 0.3416], ["O", 0.3369, 0.4329, 0.6537], ["O", 0.4715, 0.598, 0.632], ["O", 0.9069, 0.4227, 0.3819], ["O", 0.8746, 0.5321, 0.9777], ["O", 0.0366, 0.6224, 0.3511], ["Si", 0.1291, 0.7108, 0.0706], ["Er", 0.9672, 0.2616, 0.2639], ["O", 0.0177, 0.0794, 0.0465], ["O", 0.4056, 0.6699, 0.8612], ["O", 0.6315, 0.9355, 0.9046], ["O", 0.1817, 0.2697, 0.7353], ["O", 0.8502, 0.0586, 0.5943], ["Si", 0.1403, 0.1201, 0.0961], ["O", 0.7326, 0.6928, 0.8476], ["Er", 0.8873, 0.7233, 0.9315], ["Er", 0.8873, 0.4784, 0.7879], ["O", 0.3066, 0.0668, 0.454], ["Er", 0.9467, 0.9563, 0.7069], ["O", 0.232, 0.0145, 0.0914], ["Er", 0.7719, 0.476, 0.5271], ["O", 0.4901, 0.3245, 0.0995], ["O", 0.517, 0.1501, 0.5203], ["O", 0.1704, 0.578, 0.5399], ["O", 0.947, 0.5039, 0.6017], ["Si", 0.6822, 0.2247, 0.8352], ["O", 0.3906, 0.2173, 0.679], ["O", 0.4944, 0.7713, 0.352], ["Si", 0.3578, 0.043, 0.1415], ["O", 0.11, 0.1446, 0.2293], ["O", 0.9825, 0.8538, 0.2982], ["O", 0.7907, 0.291, 0.5607], ["O", 0.6209, 0.7742, 0.6865], ["Si", 0.9185, 0.5532, 0.3261], ["O", 0.079, 0.573, 0.0588], ["O", 0.1724, 0.7725, 0.6823], ["Er", 0.2944, 0.6339, 0.703], ["O", 0.3517, 0.4965, 0.0374], ["O", 0.77, 0.1145, 0.849], ["Si", 0.7103, 0.6972, 0.3809], ["O", 0.8993, 0.5514, 0.1934], ["O", 0.5471, 0.3703, 0.5998], ["O", 0.693, 0.6777, 0.249], ["Si", 0.3177, 0.605, 0.9468], ["O", 0.3335, 0.7293, 0.5336], ["O", 0.4294, 0.9307, 0.5707], ["Si", 0.6726, 0.7668, 0.1412], ["O", 0.9945, 0.128, 0.8021]]}, "run_times": ["r²SCAN and HSE06 on the channel in our DFT code, 2 runs (3 to 12 atoms): 8 to 30 s each on 16 vCPUs (AMD EPYC, Intel Xeon).", "melt, quench and vibrations of the glass with PET-MAD, 6 runs (112 atoms): 2,034 to 2,403 s each on 4 vCPUs (AMD EPYC).", "r²SCAN relaxation of the glass in our DFT code, 6 runs (112 atoms): 150 to 847 s each on 16 vCPUs (AMD EPYC, Intel Xeon).", "levels of the glass in our DFT code, once with HSE06 and twice with dielectric-dependent PBE0, 6 runs (112 atoms): 226 to 433 s each on 16 vCPUs (AMD EPYC).", "melt and quench of the film with PET-MAD, 16 runs (138 atoms): 1,962 to 2,757 s each on 4 vCPUs (AMD EPYC).", "relaxation of the sheet on the film with PET-MAD and D3, 16 runs (174 atoms): 314 to 803 s each on 4 vCPUs (AMD EPYC, Intel Xeon).", "r²SCAN+rVV10 relaxation of the stack in our DFT code, 16 runs (174 atoms): 73 to 427 s each on 16 vCPUs (AMD EPYC, Intel Xeon)."]}